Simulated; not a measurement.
{"formula": "SrAgCdF6", "space_group": "C2", "property": "refractive index and optical absorption", "method": {"name": "r²SCAN by independent particles, moved to HSE06's gap, without excitons, local fields, phonons or spin–orbit coupling", "program": "dft", "known_error": "We have no test on magnets, and in our tests on 54 other crystals with direct gaps over 1.2 eV, it missed the refractive index measured below the gap by 3% on average."}, "notes": ["The onsets share the error of HSE06's gap. We have no test on such magnets, and in our tests on 44 magnetic insulators of 3d metals HSE06 missed the measured gap by 0.7 eV on average.", "Coordinates of k are in the reciprocal axes of the conventional cell.", "The remaining notes are on the crystal's structure and ground state.", "r²SCAN can choose the wrong magnetic order, or give one to a crystal that really has none."], "caution": "Some of these results are doubtful; see the notes after them.", "structure": {"cell": {"a": 5.984, "b": 9.666, "c": 5.186, "beta": 92.67}, "sites": [["Ag", "2a", 0, 0, 0], ["Sr", "2b", 0, 0.6723, 0.5], ["Cd", "2a", 0, 0.3427, 0], ["F", "4c", 0.1572, 0.1626, 0.2166], ["F", "4c", 0.1618, 0.4933, 0.2547], ["F", "4c", 0.1725, 0.8421, 0.2112]], "relaxed_in": "r²SCAN", "starting_structure": "a calculated one from the Alexandria database"}, "values": {"refractive_index_at_long_wavelengths": 1.53, "electronic_permittivity": 2.34, "refractive_index_at_589_nm": 1.55, "refractive_index_at_589_nm_by_polarisation": {"at 42° from c": 1.47, "at 44° from a": 1.57, "along b": 1.61}, "birefringence_at_long_wavelengths": 0.115, "birefringence_at_589_nm": 0.135, "abbe_number": 28, "onset_of_direct_absorption_at_1_per_μm_eV": 2.95, "onset_above_band_gap_eV": 0.05, "onset_of_direct_absorption_at_10_per_μm_eV": 5.49, "direct_absorption_at_589_nm_per_μm": 0, "efficiency_of_an_ideal_solar_cell_0.5_μm_thick_by_direct_absorption_percent": 1.9}, "ground_state": {"method": "r²SCAN", "program": "dft", "energy_above_hull_meV_per_atom": 98, "magnetic_order": "ferromagnetic", "kind_of_order_is_decided_in_this_method": false}, "notes_on_the_results": {"notes": ["Every transition is moved up by 1.81 eV, which makes the least direct gap 2.91 eV, as in HSE06. That is also its band gap, to within 0.02 eV.", "The transition across r²SCAN's least direct gap, at the zone-boundary point k = (0, 1, 0.5), is forbidden or nearly so: its Kane energy 2|p|²/m is under 0.01 eV. The first transition at that point whose mean Kane energy is 1 eV or more lies 3.03 eV higher.", "The polarisations' onsets lie close together: their spread, from where one reaches 1 per μm to where all do, is 0.04 eV.", "Up to 10 eV, the mean ε₂, smoothed by 0.1 eV, has peaks of 0.28 at 4.8 eV, 1.8 at 5.7 eV and 2.3 at 6.1 eV.", "Sunlight (AM1.5G) offers 2.5 mA/cm² above the band gap of 2.90 eV, of which a film 500 nm thick on a mirror, with no reflection at its front, absorbs 0.8. With only the radiative loss of a perfect absorber with that gap, a film's efficiency would be 1.9%. That is as uncertain as the absorption near the edge.", "The shift exceeds the gap that it corrects, so the strength of the absorption near the edge is uncertain. Where that absorption is strong, the index is uncertain too, even at long wavelengths. In a magnet one shift for all transitions is crude, and those within an ion's own shell, which colour many such crystals, are missing.", "The remaining notes are on the crystal's structure and ground state.", "The magnetic order is undecided, since the lowest states are too close to rank with confidence.", "The gap depends on the order: in r²SCAN and on the same k-points, another state, with opposed spins and no net moment, has a gap that is 0.09 eV wider.", "Without a U, the gap in r²SCAN of a compound with moments on an open d shell can be several times too narrow."]}, "run_times": {"this_property": ["HSE06 single point with band energies (9 atoms, 60 k-points, bands at 6 k-points, spin-polarised): 47 s on 16 vCPUs (Intel Xeon).", "r²SCAN single point with independent-particle optics (9 atoms, 256 k-points, 64-point k-mesh for the optics, 82 bands, k·p interpolation between the k-points, spin-polarised): 54 s on 16 vCPUs (Intel Xeon).", "r²SCAN single point with independent-particle optics (9 atoms, 256 k-points, 1 k-point for the optics, 18 empty bands, spin-polarised): 38 s on 16 vCPUs (Intel Xeon).", "Together these used 37 vCPU-minutes."]}}